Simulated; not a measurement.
{"formula": "ZnScCrS4", "space_group": "Imma", "property": "effective masses", "method": {"name": "r²SCAN without spin–orbit coupling or phonons, as the bare bands' conductivity masses, averaged over each edge's carriers at 300 K", "program": "The DFT code and BoltzTraP2 26.3.1", "known_error": "We have no test on magnets, whose masses depend strongly on the functional."}, "notes": ["A carrier's mass is the harmonic mean over directions.", "The distance to the next band is the least at one k-point, among the states within 0.1 eV of the edge.", "The moments are held in their order, which a real crystal may have lost at 300 K. Another order, even of nearly the same energy, can halve or double a heavy mass.", "The remaining notes are on the crystal's structure and ground state.", "r²SCAN can choose the wrong magnetic order, or give one to a crystal that really has none."], "caution": "The crystal's structure or ground state is in some doubt; see the notes after the results.", "structure": {"cell": {"a": 7.238, "b": 7.263, "c": 10.244}, "sites": [["Zn", "4e", 0, 0.25, 0.6281], ["Sc", "4c", 0.25, 0.25, 0.25], ["Cr", "4a", 0, 0, 0], ["S", "8h", 0, 0.0058, 0.237], ["S", "8i", 0.2279, 0.25, 0.9999]], "relaxed_in": "r²SCAN", "starting_structure": "a calculated one from the Alexandria database"}, "values": {"electron_mass_mₑ": 0.51, "electron_masses_by_direction_mₑ": {"along b": 0.38, "along a": 0.48, "along c": 0.85}, "electron_density_of_states_mass_mₑ": 0.51, "effective_density_of_conduction_states_at_300_K_per_cm3": 9e+18, "distance_to_the_next_conduction_band_of_its_spin_eV": 0.25, "hole_mass_mₑ": 1.1, "hole_masses_by_direction_mₑ": {"along a": 0.45, "along b": 3.0, "along c": 19}, "hole_density_of_states_mass_mₑ": 3.0, "effective_density_of_valence_states_at_300_K_per_cm3": 1.3e+20, "distance_to_the_next_valence_band_of_its_spin_eV": 0.01}, "ground_state": {"method": "r²SCAN", "program": "dft", "energy_above_hull_meV_per_atom": 30, "magnetic_order": "antiferromagnetic"}, "notes_on_the_results": {"notes": ["The magnetic cell is twice as large as the crystal's primitive cell. That folds the bands, so the next band can be the same one, brought from another wavevector.", "The remaining notes are on the crystal's structure and ground state.", "Without a U, the gap in r²SCAN of a compound with moments on an open d shell can be several times too narrow."]}, "run_times": {"this_property": ["r²SCAN single point with band energies, 7 runs (28 atoms, 72 k-points, spin-polarised): from 22 s (bands at 1 k-point) to 2.1 min (bands at 320 k-points) on 16 vCPUs (AMD EPYC), summing to 8.4 min.", "BoltzTraP2, band interpolation and Boltzmann transport (28 atoms, 14 bands, 641 irreducible k-points): 12 s on 4 vCPUs (Intel Xeon).", "Together these used 2.3 vCPU-hours."]}}